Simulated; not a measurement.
{"formula": "RbCuCl3", "space_group": "C2/c", "property": "surface energy and band edges", "of": {"face": "(0 0 1)", "terminations": ["Cl, with Cu at 1.27 Å beneath it as cut", "Cl, with Rb at 0.16 Å beneath it as cut"]}, "method": {"name": "r²SCAN on a slab, with HSE06 for the band edges that are marked so", "program": "dft", "known_error": "Magnets with a gap are untested, and on ten faces of other crystals ionisation energies were on average 0.8 eV too low in r²SCAN and 0.4 eV off in HSE06, and up to 1.7 and 1.1 too low."}, "notes": ["The slab was started in the crystal's magnetic order, and no other was tried at the face.", "The band edges are the crystal's own, and leave out the face's states in the gap, which either side may hold.", "The moments are sizes, for each element's outermost atoms, however deep those lie. Each is within a sphere whose radius is about 0.4 of its atom's shortest bond, so a change in that bond at the face changes the value by that alone.", "The cut parts a slightly buckled plane of atoms, and a face that ends in the whole plane can have very different values.", "The cut breaks 14.3 Rb–Cl (3.39 to 3.81 Å) and 7.2 Cu–Cl (2.34 to 2.83 Å) bonds per nm², for the two new faces together.", "The slab's two sides differ, so its energy and stress are their means, and any pair of numbers is in the order of the terminations.", "The slab's atoms weren't shaken in DFT, so any distortion that orders the orbitals at the face may have been missed. In our tests with a U on six faces whose ions have a choice of orbitals, shaking lowered two surface energies, by 12 and 23%.", "The slab is bare and stoichiometric. A learned potential (PET-OMat) chose its cut and starting positions, from which r²SCAN relaxed it, with its middle held. A reconstruction may have been missed.", "The remaining notes are on the crystal's structure and ground state.", "A measured crystal that otherwise matches it is reported with a distortion to a lower symmetry, which the calculated one lacks.", "A real form can lie above another if it is made at high pressure or temperature. DFT can also misrank two forms, as r²SCAN puts rutile above anatase, and hcp Co above bcc.", "r²SCAN can choose the wrong magnetic order, or give one to a crystal that really has none."], "caution": "The crystal's structure or ground state is in some doubt; see the notes after the results.", "values": {"mean_surface_energy_J_per_m2": 0.23, "ionisation_energy_eV": [7.42, 6.09], "electron_affinity_eV": [6.37, 5.04], "ionisation_energy_hse06_eV": [8.38, 7.05], "electron_affinity_hse06_eV": [5.61, 4.28], "empty_surface_states_below_conduction_bottom_eV": 0.14, "mean_tensile_surface_stress_averaged_over_directions_N_per_m": 0.0, "outer_atoms_move_out_from_slab_middle_A": [{"Cl": -0.12}, {"Cl": -0.43}], "moment_within_spheres_of_topmost_atoms_μB": [{"Cu": 0.55}, {"Cu": 0.57}], "their_moment_within_spheres_in_the_crystal_μB": [{"Cu": 0.58}, {"Cu": 0.58}]}, "structure": {"cell": {"a": 12.109, "b": 6.925, "c": 12.366, "beta": 91.57}, "sites": [["Rb", "8f", 0.1667, 0.4758, 0.3729], ["Cu", "4a", 0, 0, 0], ["Cu", "4e", 0, 0.9505, 0.25], ["Cl", "8f", 0.0729, 0.1923, 0.1403], ["Cl", "8f", 0.0844, 0.2793, 0.6474], ["Cl", "8f", 0.1621, 0.0207, 0.9111]], "relaxed_in": "r²SCAN", "starting_structure": "a measured one from the Crystallography Open Database", "slab": {"atoms": 80, "thickness_A": 24.7, "surface_cell": {"a": 6.98, "b": 12.01, "gamma": 89.6}}}, "ground_state": {"method": "r²SCAN", "program": "dft", "energy_above_hull_meV_per_atom": 9, "magnetic_order": "antiferromagnetic"}, "notes_on_the_results": {"notes": ["Another cut of this face gives 0.23 J/m², as the mean of its two sides.", "The remaining notes are on the crystal's structure and ground state.", "The crystal's relaxation began in space group C2 with 20 atoms in the primitive cell, and ended within 0.03 Å of the higher symmetry of space group C2/c.", "The crystal lies 9 meV per atom above another structure of this formula, one from the Materials Project in space group I4/mcm.", "Without a U, the gap in r²SCAN of a compound with moments on an open d shell can be several times too narrow."]}, "run_times": {"this_property": ["The learned potential PET-OMat, first guess at the structure, which DFT may not use (40 atoms): 8 s on 4 vCPUs (AMD EPYC).", "The learned potential PET-OMat, screening and relaxations of candidate slabs, 5 runs: from 87 s (at most 96 atoms, 1 face) to 8.8 min (at most 200 atoms, 4 faces) on 16 vCPUs (AMD EPYC), summing to 23 min.", "r²SCAN relaxation in a fixed cell, 8 runs (spin-polarised, cell with vacuum): from 92 s (40 atoms, 6 k-points, 5 steps) to 5.3 min (80 atoms, 8 k-points, 5 steps) on 16 vCPUs (Intel Xeon), summing to 27 min.", "r²SCAN single point, 18 runs (spin-polarised): from 39 s (40 atoms, 6 k-points, cell with vacuum) to 7.9 min (120 atoms, 9 k-points, cell with vacuum) on 16 vCPUs (Intel Xeon), summing to 45 min.", "r²SCAN single point with band energies, 5 runs (spin-polarised): from 10 s (40 atoms, 8 k-points, bands at 1 k-point) to 27 min (120 atoms, 9 k-points, bands at 14 k-points, cell with vacuum) on 16 vCPUs, summing to 53 min.", "HSE06 single point with band energies (40 atoms, 6 k-points, bands at 4 k-points, spin-polarised): 3.2 min on 32 vCPUs (Intel Xeon).", "HSE06 single point, 4 runs (spin-polarised, cell with vacuum): from 1.8 min (40 atoms, 2 k-points) to 21 min (80 atoms, 4 k-points) on 16 vCPUs (Intel Xeon), summing to 41 min.", "Together these used 52 vCPU-hours.", "These runs were for 4 cuts of its faces together."]}}